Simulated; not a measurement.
{"formula": "Cs3UBr2Cl6", "space_group": "C2/m", "property": "refractive index and optical absorption", "method": {"name": "r²SCAN+U by independent particles, moved to HSE06's gap, without excitons, local fields, phonons or spin–orbit coupling", "program": "dft", "known_error": "We have no test on magnets, and in our tests on 54 other crystals with direct gaps over 1.2 eV, it missed the refractive index measured below the gap by 3% on average."}, "notes": ["In a magnet one shift for all transitions is crude, and those within an ion's own shell, which colour many such crystals, are missing. With uranium, spin–orbit coupling could lower the edge by anything from almost nothing to about 1.2 eV, and no value from this spectrum is corrected for that. If p, d or f levels of uranium form a band edge, spin–orbit coupling mixes them, which can brighten a weak or forbidden transition, though not one that parity forbids. r²SCAN+U misplaces the f levels of uranium, so the transitions from or to them are unreliable.", "Spin–orbit coupling, which is left out, splits a partly filled f shell, and may change the gap and this spectrum markedly.", "The onsets share the error of HSE06's gap. We have no test on such magnets, and in our tests on four magnetic dioxides of actinides HSE06 missed the measured gap by 0.3 eV on average.", "Coordinates of k are in the reciprocal axes of the conventional cell.", "The remaining notes are on the crystal's structure and ground state.", "The ground state's moments on uranium are the spins alone, without the orbital moments that spin–orbit coupling brings. The real moments on uranium, and their order, may be quite different, or they may vanish.", "In our tests on UO₂, CeO₂ and CeF₃, the gap in r²SCAN+U was about 1 to 3 eV too narrow (against the measured gaps in Chen and Kaltsoyannis, J. Phys. Chem. C 126, 11426, 2022; Lukens et al., Chemical Science, 2023; and Itoh et al., Journal of Luminescence, 2009).", "With spin–orbit coupling a gap in r²SCAN+U is usually too narrow, so it needn't be nearer the real one than the gap without.", "r²SCAN+U can choose the wrong magnetic order, or give one to a crystal that really has none."], "caution": "The crystal's structure or ground state is in some doubt; see the notes after the results.", "structure": {"cell": {"a": 17.936, "b": 9.565, "c": 5.703, "beta": 89.16}, "sites": [["Cs", "2a", 0, 0, 0], ["Cs", "4f", 0.25, 0.25, 0.5], ["U", "2d", 0, 0.5, 0.5], ["Br", "4i", 0.1974, 0, 0.9747], ["Cl", "4i", 0.3863, 0, 0.2462], ["Cl", "8j", 0.0638, 0.3085, 0.2609]], "relaxed_in": "r²SCAN+U (U = 1 eV on uranium)", "starting_structure": "a calculated one from the Alexandria database"}, "values": {"refractive_index_at_long_wavelengths": 1.73, "electronic_permittivity": 3.01, "refractive_index_at_589_nm": 2.02, "refractive_index_at_589_nm_by_polarisation": {"at 28° from c": 1.91, "along b": 1.94, "at 27° from a": 2.21}, "birefringence_at_long_wavelengths": 0.103, "birefringence_at_589_nm": 0.299, "abbe_number": null, "onset_of_direct_absorption_at_1_per_μm_eV": 2.04, "onset_above_band_gap_eV": 0.01, "onset_of_direct_absorption_at_10_per_μm_eV": 2.06, "direct_absorption_at_589_nm_per_μm": 9.0, "efficiency_of_an_ideal_solar_cell_0.5_μm_thick_by_direct_absorption_percent": 18.0}, "ground_state": {"method": "r²SCAN+U", "program": "dft", "energy_above_hull_meV_per_atom": 74, "magnetic_order": "ferromagnetic", "kind_of_order_is_decided_in_this_method": false}, "notes_on_the_results": {"notes": ["Every transition is moved up by 0.92 eV, which makes the least direct gap 2.04 eV, as in HSE06. That is also its band gap, to within 0.02 eV.", "The transition across r²SCAN+U's least direct gap, at the zone-boundary point k = (1, 0, 0.5), is weak: its Kane energy 2|p|²/m is 0.07 eV, as a mean over polarisations. That is summed over the 2 transitions within about 0.03 eV of the lowest. No transition at that point up to 3.0 eV higher has a mean Kane energy of 1 eV. But absorption is strong just above that gap, so the transition across the least direct gap doesn't describe the edge.", "Up to 9 eV, the mean ε₂, smoothed by 0.1 eV, has 6 peaks, of which the lowest in energy and the most prominent are 1.6 at 2.2 eV, 1.4 at 4.3 eV, 2.6 at 6.0 eV and 3.0 at 8.1 eV.", "Light of 589 nm lies above the direct gap, so the index there is the real part of a complex one, which we haven't tested and which can change fast with the wavelength. The mean index doesn't rise from 656 nm to 486, where it is 1.94 and 1.51, so it has no Abbe number.", "Sunlight (AM1.5G) offers 14.0 mA/cm² above the band gap of 2.02 eV, of which a film 500 nm thick on a mirror, with no reflection at its front, absorbs 11.4. With only the radiative loss of a perfect absorber with that gap, a film's efficiency would be 18.0%.", "The remaining notes are on the crystal's structure and ground state.", "The magnetic order is undecided, since the lowest states are too close to rank with confidence."]}, "run_times": {"this_property": ["HSE06 single point with band energies, 2 runs (12 atoms, 18 k-points, bands at 7 k-points, spin-polarised): 6.4 to 6.8 min each on 16 vCPUs (Intel Xeon).", "PBEsol+U single point, 2 runs (12 atoms, 9 k-points, spin-polarised): 25 to 27 s each on 4 vCPUs (Intel Xeon).", "PBEsol+U search for the lowest filling of the orbitals (12 atoms, 9 k-points, spin-polarised, light settings): 2.7 min on 4 vCPUs (Intel Xeon).", "r²SCAN+U single point with independent-particle optics, 2 runs (12 atoms, 96 k-points, spin-polarised): 76 s (1 k-point for the optics, 34 empty bands) and 15 min (94 empty bands, k·p interpolation between the k-points) on 16 vCPUs (Intel Xeon).", "Together these used 8.2 vCPU-hours."]}}